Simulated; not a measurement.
{"kind": "the pinning of a ferroelectric domain wall by a point defect", "material": "Hf₀.₅Zr₀.₅O₂ (ordered, in planes that alternate along c)", "phase": "the polar orthorhombic phase (Pca2₁), with its long axis a, its polar and spacer layers of oxygen stacked along b, and its polar axis c. Its non-polar parent is taken as the cubic fluorite", "condition": "on its own relaxed lattice", "wall": "180° wall on (010), with the tetragonal pattern reversed and the polar layers in register, which is locally Pbca", "domains": "B is A under the operation (a,b,−c) about a cation's site of the cubic fluorite. The tetragonal pattern is the oxygen columns' alternating shift along a.", "route": "As the wall moves, the threefold oxygens pass through the cations' plane, into the next tetrahedron along c. A layer that is half switched shears towards the monoclinic phase, and isn't counted as a form of this wall.", "defect": "Al in place of Hf, with a charge of −1", "site": "at (0, 0, 0) of the non-polar parent's cell", "method": "Plane-wave PAW DFT at 0 K, with no applied field and no zero-point energy, in our DFT code, whose builds are named with the runs below. The main method is r²SCAN+rVV10, on whose forces the structures were relaxed. The periodic cell has 168 sites and two walls, and is 35 Å long. Its vectors are held at the clean cell's, midway through a step. The defect repeats every 7.3 Å along the wall, one to 53 Å², and every energy is for that area. A uniform background balances its charge, with no correction. Its images make a charged sheet, whose field can attract a wall that is more polarisable than a domain. One wall was put at 4 places, 5.0 Å apart. At each, the defect began on its own site, wherever the switching had carried that, and its diffusion wasn't searched. Deep in a domain the defect lies 11.3 Å or more from either wall. Each time DFT relaxed it, the learned potential PET-MAD then relaxed 11 shaken copies, and DFT tried the lowest other forms that it found, and those from the wall's other places, if any. PET-MAD also relaxed up to 8 starts each time with one nearby oxygen moved by about 1 Å. DFT tried up to three low forms from those, and any like forms from the other places, short of a hop, which lowered none of the structures. A wall's stated distance leaves out any slide or lean of under a fifth of a step. At its lowest place, the host's moves and any empty site count from a clean cell whose wall lies only about there, which can shift them by 0.1 Å or more. A climbing elastic band joins each place to the next. It began on the clean wall's path, and on another too where PET-MAD found a lower one from other orders of the moving rows. The values in r²SCAN, PBEsol, LDA and HSE06 are single points on the main method's structures, stretched to each one's own lattice, which tend to agree better than separate relaxations would. Our DFT code's energies are on a shifted 2×2×1 k-mesh, at a cutoff of 540 eV (510 in HSE06). Its search for lower electronic states was on for each of those points, which were closed shells, without spin.", "numerical_checks": "For 55 cases in AlN, GaN and ZnO, a cell of 1.5 or 2 times the area, with longer columns, changed 54 bindings by 0.012 eV on average (7% of their mean size, and 0.15 eV at most, though some under 0.04 eV rose by half or more), and one by 0.22 eV, or 46% (GaN's N vacancy with a charge of +3, which took another form in the wider cell). But the barrier through the defect, less the clean wall's, fell in 46 of the 47 that have one, on average by about 100% of its mean size, and in nine enough to change its sign. For three defects in PbTiO₃, at 2.25 times the area, those two changes were 27% and 87%. For six at HfO₂'s Pbca wall, at twice the area, they were 7% and 104%, and for a charged vacancy the second changed sign. At another of HfO₂'s (010) walls three bindings fell by 8 to 38%, most for a charged vacancy that had held the wall partway through a step. So barriers, and such bindings, hold only for the cell that is named. Other walls of fluorites, and the niobates, hadn't been compared so. In 16 cases VASP's bindings on the same structures differed by 4% on average. Three times as many shaken copies changed none of 15 defects in AlN, HfO₂ and PbTiO₃ by over 1 meV, but shakes can miss a lower form altogether. Only fluorites can have had such starts, and the method says if they did. ", "series": ["The 180° wall on (010), with the tetragonal pattern reversed and the polar layers in register, which is locally Pbca, moving so that the threefold oxygens pass through the cations' plane, into the next tetrahedron along c, in Hf₀.₅Zr₀.₅O₂ (ordered, in planes that alternate along c), on its own relaxed lattice, with a defect at (0, 0, 0) of the non-polar parent's cell, in a supercell of 168 sites, changing the defect", "The 180° wall on (010), with the tetragonal pattern reversed and the polar layers in register, which is locally Pbca, moving so that the threefold oxygens pass through the cations' plane, into the next tetrahedron along c, in Hf₀.₅Zr₀.₅O₂ (ordered, in planes that alternate along c), with Al in place of Hf, with a charge of −1, at (0, 0, 0) of the non-polar parent's cell, changing the biaxial strain", "The 180° wall on (010), with the tetragonal pattern reversed and the polar layers in register, which is locally Pbca, moving so that the threefold oxygens pass through the cations' plane, into the next tetrahedron along c, with Al in place of a cation, with a charge of −1, at (0, 0, 0) of the non-polar parent's cell, in a supercell of 168 sites, changing the crystal"], "lab_check": "No measured wall energy, barrier or binding energy was found for HfO₂ or ZrO₂, so these values are unchecked. Of the first twelve 180° walls calculated in Hf₀.₅Zr₀.₅O₂, the main method's lowest is the one that is locally Pbca, which is the one that has been imaged (PMC8814215). That is a weak test, since earlier calculations agree. A preprint's line scans find more La at two of HfO₂'s walls than in the domains (arXiv:2603.15041), and our mark, set beforehand, was that La paired with a vacancy binds by over 0.05 eV at more than half of the walls. It does so at four of the six that were calculated, one of them by only 0.07 eV, and the other two give no binding, since the vacancy hops. That too is weak, as it tests only a sign, and our rule for telling a hop was settled after those runs.", "frame": "The wall lies in the xy plane, with the domain A above it and B below, and a step moves it upwards, so that B grows. From the non-polar parent, A's cations are shifted against its anions towards +x, and B's towards −x, and at a 90° wall both towards +z as well. A row is a line of atoms along x.", "meanings": "The binding energy is how far the lowest of the wall's places lies below the defect deep in the domain that it prefers. It's about zero or negative for a defect that repels the wall. The highest climb is the largest rise from any place to a later one as the wall passes, where steps beyond those calculated are taken to have the clean barrier.", "binding_energy_eV": {"r²SCAN+rVV10": 0.015, "r²SCAN": 0.003, "PBEsol": 0.001, "LDA": 0.011, "HSE06": 0.002}, "energy_deep_in_B_less_that_deep_in_A_eV": {"r²SCAN+rVV10": -0.003, "r²SCAN": 0.014, "PBEsol": 0.018, "LDA": 0.003, "HSE06": 0.02}, "clean_wall's_barrier_eV": {"r²SCAN+rVV10": 0.743, "r²SCAN": 0.774, "PBEsol": 0.729, "LDA": 0.766, "HSE06": 0.849}, "barrier_of_the_step_through_the_defect_upwards_and_downwards_eV": {"r²SCAN+rVV10": [0.84, 0.6], "r²SCAN": [0.874, 0.619], "PBEsol": [0.78, 0.588], "LDA": [0.785, 0.606], "HSE06": [0.931, 0.674]}, "highest_climb_to_pass_the_defect_upwards_and_downwards_eV": {"r²SCAN+rVV10": [0.995, 0.987], "r²SCAN": [1.045, 1.037], "PBEsol": [0.943, 0.931], "LDA": [0.956, 0.949], "HSE06": [1.132, 1.12]}, "agreement": "Every method puts the defect's binding energy to the wall within 0.02 of zero. The methods agree on the sign of the barrier of the step through the defect, as the mean of its two directions, less the clean wall's, and span 67% of the largest value. The methods agree on the sign of the highest climb to pass the defect, in the harder direction, less the clean wall's barrier, and span 33% of the largest value.", "as_the_wall_passes": {"states": ["defect deep in A", "wall 8.8 Å below the defect", "top of band 1", "wall 3.8 Å below the defect", "top of band 2", "wall 1.2 Å above the defect", "top of band 3", "wall 6.3 Å above the defect", "defect deep in B"], "energies_eV": {"r²SCAN+rVV10": [0.0, -0.001, 0.81, -0.018, 0.821, 0.222, 0.976, -0.011, -0.003], "r²SCAN": [0.0, -0.002, 0.86, -0.003, 0.871, 0.252, 1.042, 0.005, 0.014], "PBEsol": [0.0, -0.001, 0.815, 0.005, 0.785, 0.197, 0.942, 0.011, 0.018], "LDA": [0.0, -0.001, 0.835, -0.011, 0.775, 0.168, 0.945, -0.004, 0.003], "HSE06": [0.0, -0.002, 0.949, 0.005, 0.937, 0.263, 1.131, 0.01, 0.02]}}, "in_r²SCAN+rVV10": {"clean_wall_energy_mJ_per_m2": -31, "single_domain": {"lattice_Å": {"a": 5.251, "b": 5.039, "c": 5.063}, "change_of_polarisation_as_the_wall_passes_by_Berry_phases_µC_per_cm2": 134.4}, "deep_in_A": {"Al in place of Hf": {"distances_to_the_nearest_counter_ions_Å": [1.89, 1.91, 1.97, 1.99, 2.09, 2.11, 2.75, 3.31], "Bader_charge": 2.59}, "furthest_move_of_a_host_atom": "O, by 0.28 Å"}, "deep_in_B": {"Al in place of Hf": {"distances_to_the_nearest_counter_ions_Å": [1.84, 1.86, 1.94, 1.96, 2.03, 2.62, 2.74, 3.19], "Bader_charge": 2.59}, "furthest_move_of_a_host_atom": "O, by 0.21 Å"}, "at_the_lowest_of_the_wall's_places": {"Al in place of Hf": {"distances_to_the_nearest_counter_ions_Å": [1.84, 1.87, 1.93, 1.96, 2.02, 2.66, 2.76, 3.21], "Bader_charge": 2.59}, "furthest_move_of_a_host_atom": "O, by 0.21 Å"}}, "from_the_last_filled_level_to_the_first_empty_one_on_the_k-mesh_deep_in_A_deep_in_B_and_at_the_lowest_place_eV": {"about": "The charged sheet bends the bands across this cell, which can narrow these by 1 eV or more, and in a squat cell its images can widen them. So they're neither the crystal's gap nor a lone defect's level.", "r²SCAN+rVV10": [4.04, 4.08, 4.15], "HSE06": [5.1, 5.15, 5.22], "with_the_walls_and_no_defect": {"r²SCAN+rVV10": 4.6, "HSE06": 5.72}}, "structure_in_r²SCAN+rVV10": {"about": "The atoms within 3.9 Å of the defect at the lowest of the wall's places, in Å from it.", "atoms": ["Al 0.000 0.000 0.000", "O -1.639 0.372 -0.751", "O 0.850 -0.922 -1.382", "O 0.863 1.589 -0.681", "O -0.785 -1.440 1.073", "O -0.807 1.095 1.498", "O 1.718 1.088 1.721", "O 1.734 -1.713 1.290", "Zr -2.163 2.223 0.265", "O -1.650 -2.272 -1.553", "Zr -2.067 -0.419 2.495", "Zr -2.268 -0.446 -2.473", "Hf 0.280 2.527 -2.398", "Hf 0.268 -2.674 -2.381", "Zr 2.867 2.152 0.265", "Hf 0.418 2.536 2.523", "O 3.539 0.380 -0.702", "O -0.954 1.004 -3.396", "Zr 2.780 -0.415 -2.382", "Hf 0.409 -2.680 2.514", "O -1.606 3.013 -1.526", "O 0.968 -3.564 -0.722", "Zr -2.196 -3.099 0.265", "Zr 2.887 -0.411 2.511", "O 1.068 -0.956 3.582", "O -3.390 0.970 1.614", "O 1.557 1.109 -3.384"]}, "run_times": ["r²SCAN+rVV10 relaxation of the unit cell in our DFT code, with starts or steps proposed by the learned potential PET-MAD, and its Berry phases (12 atoms): 55 s on 8 vCPUs (AMD EPYC).", "r²SCAN+rVV10 relaxations and elastic bands of a clean wall in our DFT code, with starts or steps proposed by the learned potential PET-MAD (84 atoms): 2,424 s on 8 vCPUs (AMD EPYC).", "r²SCAN+rVV10 single points in our DFT code, with a search for lower electronic states (84 atoms): 437 s on 8 vCPUs (AMD EPYC).", "r²SCAN+rVV10 relaxations and elastic bands of the clean wall in the defect's cell, in our DFT code, with starts or steps proposed by the learned potential PET-MAD (168 atoms): 2,375 s on 16 vCPUs (AMD EPYC).", "r²SCAN+rVV10 relaxations of the defect with the wall at one place, in our DFT code, with starts or steps proposed by the learned potential PET-MAD, 6 runs (168 atoms): 219 to 534 s each on 8 vCPUs (AMD EPYC).", "r²SCAN+rVV10 relaxations in our DFT code, where the defect's forms at the wall's places differed, from each other's (168 atoms): 606 s on 16 vCPUs (AMD EPYC).", "a search by the learned potential PET-MAD for forms of the defect with one anion moved far, and r²SCAN+rVV10 relaxations in our DFT code of any low ones, 6 runs (168 atoms): 64 to 210 s each on 16 vCPUs (AMD EPYC, Intel Xeon).", "r²SCAN+rVV10 elastic bands of one step of the wall, in our DFT code, with starts or steps proposed by the learned potential PET-MAD, 3 runs (168 atoms): 864 to 1,882 s each on 16 vCPUs (AMD EPYC).", "r²SCAN+rVV10 single points in our DFT code, with a search for lower electronic states, 2 runs (168 atoms): 890 to 959 s each on 16 vCPUs (AMD EPYC).", "r²SCAN relaxation of the unit cell in our DFT code, with starts or steps proposed by the learned potential PET-MAD, and its Berry phases (12 atoms): 61 s on 8 vCPUs (AMD EPYC).", "r²SCAN single points in our DFT code, with a search for lower electronic states, 2 runs (168 atoms): 510 to 931 s each on 16 vCPUs (AMD EPYC).", "PBEsol relaxation of the unit cell in our DFT code, with starts or steps proposed by the learned potential PET-MAD, and its Berry phases (12 atoms): 62 s on 8 vCPUs (AMD EPYC).", "PBEsol single points in our DFT code, with a search for lower electronic states, 2 runs (168 atoms): 117 to 212 s each on 16 vCPUs (AMD EPYC).", "LDA relaxation of the unit cell in our DFT code, with starts or steps proposed by the learned potential PET-MAD, and its Berry phases (12 atoms): 55 s on 8 vCPUs (AMD EPYC).", "LDA single points in our DFT code, with a search for lower electronic states, 2 runs (168 atoms): 130 to 230 s each on 16 vCPUs (AMD EPYC).", "HSE06 relaxation of the unit cell in our DFT code, with starts or steps proposed by the learned potential PET-MAD (12 atoms): 60 s on 8 vCPUs (AMD EPYC).", "HSE06 single points in our DFT code, with a search for lower electronic states, 2 runs (168 atoms): 93 to 153 s each on one H200."]}